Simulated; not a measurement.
{"formula": "NaLiMoO4", "space_group": "Cmcm", "property": "refractive index and optical absorption", "method": {"name": "r²SCAN by independent particles, moved to HSE06's gap, without excitons, local fields, phonons or spin–orbit coupling", "program": "dft", "known_error": "In our tests on 54 crystals with direct gaps over 1.2 eV, it missed the refractive index measured below the gap by 3% on average, while Abbe numbers were about a quarter too high, and absorption near the edge was often only half the measured."}, "notes": ["The onsets share the error of HSE06's gap. In our tests on 35 oxides of early transition metals to which it gave over 4 eV, HSE06's gap was always wider than the measured one, mostly an edge of absorption, by 1.0 eV on average.", "Coordinates of k are in the reciprocal axes of the conventional cell.", "The remaining notes are on the crystal's structure and ground state.", "In a wide-gap oxide of Ti, V, Nb, Ta, Mo or W, the gap in r²SCAN is typically 0 to 15% below the measured edge of absorption, by our tests."], "values": {"refractive_index_at_long_wavelengths": 1.84, "electronic_permittivity": 3.38, "refractive_index_at_589_nm": 1.87, "refractive_index_at_589_nm_by_polarisation": {"along a": 1.84, "along b": 1.9, "along c": 1.88}, "birefringence_at_long_wavelengths": 0.064, "birefringence_at_589_nm": 0.068, "abbe_number": 33, "onset_of_direct_absorption_at_1_per_μm_eV": 5.95, "onset_above_band_gap_eV": 0.18, "onset_of_direct_absorption_at_10_per_μm_eV": 6.02, "direct_absorption_at_589_nm_per_μm": 0, "efficiency_of_an_ideal_solar_cell_0.5_μm_thick_by_direct_absorption_percent": 0.0}, "structure": {"cell": {"a": 6.26, "b": 9.247, "c": 6.461}, "sites": [["Na", "4a", 0, 0, 0], ["Li", "4c", 0, 0.3391, 0.25], ["Mo", "4c", 0, 0.6362, 0.25], ["O", "8f", 0, 0.2567, 0.5234], ["O", "8g", 0.2197, 0.5153, 0.25]], "relaxed_in": "r²SCAN", "starting_structure": "a calculated one from the Alexandria database"}, "ground_state": {"method": "r²SCAN", "program": "dft", "energy_above_hull_meV_per_atom": 33, "magnetic_order": "none"}, "notes_on_the_results": {"notes": ["Every transition is moved up by 1.13 eV, which makes the least direct gap 5.90 eV, as in HSE06. The band gap in HSE06 is 5.78 eV, and without phonons nothing is absorbed between the two.", "The transition across r²SCAN's least direct gap, at a point near k = (0, 0.43, 0.11), is forbidden or nearly so: its Kane energy 2|p|²/m is under 0.01 eV. The first transition at that point whose mean Kane energy is 1 eV or more lies 0.30 eV higher.", "The polarisations' onsets lie close together: their spread, from where one reaches 1 per μm to where all do, is 0.08 eV.", "Up to 13 eV, the mean ε₂, smoothed by 0.1 eV, has peaks of 8.1 at 6.5 eV, 4.8 at 8.5 eV, 6.9 at 9.4 eV and 3.9 at 11.0 eV."]}, "run_times": {"this_property": ["HSE06 single point with band energies (14 atoms, 36 k-points, bands at 4 k-points): 12 s on 16 vCPUs (Intel Xeon).", "r²SCAN single point with independent-particle optics (14 atoms, 90 k-points, 102 bands, k·p interpolation between the k-points): 71 s on 4 vCPUs (Intel Xeon).", "r²SCAN single point with independent-particle optics (14 atoms, 90 k-points, 1 k-point for the optics, 37 empty bands): 22 s on 4 vCPUs (Intel Xeon).", "Together these used 9.4 vCPU-minutes."]}}